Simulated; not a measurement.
{"formula": "Li2HPO3·H2O", "space_group": "P2_1/c", "property": "point defect", "of": {"defect": "O vacancy", "site_is_one_of": [["O", "4e", 0.1054, 0.5066, 0.8952], ["O", "4e", 0.18, 0.6394, 0.4222], ["O", "4e", 0.185, 0.1425, 0.9276], ["O", "4e", 0.2238, 0.7112, 0.7281], ["O", "4e", 0.2623, 0.1378, 0.2473], ["O", "4e", 0.3021, 0.1481, 0.5581], ["O", "4e", 0.3106, 0.6331, 0.0671], ["O", "4e", 0.3907, 0.0002, 0.1028]]}, "method": {"name": "DD-RSH-CAM supercell at one k-point, with the atoms held where r²SCAN+rVV10 left them after a search in PBEsol, and corrected for its size", "program": "VASP 6.6.1, with our DFT code for the band gap and the permittivities, and pydefect 0.10.1 for the correction", "known_error": "Seven anion vacancies' levels were 0.2 eV from measured ones on average."}, "notes": ["Only the nearest neighbours are listed, so longer bonds may be left out.", "In our tests on nine oxides of Zn, Cd or main-group metals, DD-RSH-CAM's gap was always wider than the measured one, by 0.7 eV on average. So this gap may be too wide, and levels may lie nearer one edge or both than is given.", "The remaining notes are on the crystal's structure and ground state.", "The gap in r²SCAN+rVV10 is typically 20 to 30% too narrow, by our tests."], "caution": "Some of these results are doubtful; see the notes after them.", "values": {"host_band_gap_eV": 10.85, "stable_charges": [2, 0, -2], "transition_levels": [{"charges": "+2/0", "above_valence_band_eV": 4.8, "below_conduction_band_eV": 6.05}, {"charges": "0/-2", "above_valence_band_eV": 8.04, "below_conduction_band_eV": 2.81}]}, "structure": {"cell": {"a": 4.985, "b": 8.975, "c": 16.646, "beta": 93.41}, "sites": [["Li", "4e", 0.1771, 0.1478, 0.0468], ["Li", "4e", 0.1887, 0.6796, 0.6114], ["Li", "4e", 0.3047, 0.6686, 0.9461], ["Li", "4e", 0.3069, 0.1569, 0.4399], ["H", "4e", 0.0755, 0.7358, 0.2511], ["H", "4e", 0.2271, 0.0111, 0.8078], ["H", "4e", 0.2271, 0.0632, 0.288], ["H", "4e", 0.3062, 0.0225, 0.6818], ["H", "4e", 0.2884, 0.0802, 0.1984], ["H", "4e", 0.3886, 0.7341, 0.2426], ["P", "4e", 0.2002, 0.0113, 0.602], ["P", "4e", 0.3023, 0.0019, 0.8905], ["O", "4e", 0.1054, 0.5066, 0.8952], ["O", "4e", 0.18, 0.6394, 0.4222], ["O", "4e", 0.185, 0.1425, 0.9276], ["O", "4e", 0.2238, 0.7112, 0.7281], ["O", "4e", 0.2623, 0.1378, 0.2473], ["O", "4e", 0.3021, 0.1481, 0.5581], ["O", "4e", 0.3106, 0.6331, 0.0671], ["O", "4e", 0.3907, 0.0002, 0.1028]], "relaxed_in": "r²SCAN+rVV10", "starting_structure": "a calculated one from the Materials Project"}, "ground_state": {"method": "r²SCAN+rVV10", "program": "our DFT code", "energy_above_hull_meV_per_atom": 18, "magnetic_order": "none"}, "notes_on_the_results": {"notes": ["Charges from +2 to −2 were calculated, in a supercell of 160 atoms whose images lie 10.0 Å apart. There, at one mean-value k-point, away from Γ, VASP relaxed 13 defect structures with PBEsol, and then, with r²SCAN+rVV10, the best at each charge that the defect held. A relaxation stops, often at its first step in the second functional, once it is predicted to gain under 4 meV more in the first or 8 meV in the second, and that gain is counted. One that runs out of steps may have up to 50 meV left. The size correction (after Kumagai and Oba) uses a static permittivity of 4.0 to 5.9 by axis. Of the eight sites that O has, only three were calculated.", "VASP then ran DD-RSH-CAM on five of the defect's structures and on the perfect cell, with the atoms held. Those are the states that were stable in r²SCAN or might become so, and the hybrid hasn't tested any other charge. The valence-band top is the perfect cell's highest level, moved by r²SCAN's step from its k-point to the true top, and the gap of 10.9 eV is DD-RSH-CAM's by our DFT code. DD-RSH-CAM's share of exact exchange falls from 100% at short range to 43% at long range, which is the inverse of the crystal's electronic permittivity, and is half way between at 0.4 Å.", "As the Fermi level rises through the gap, the defect's charge goes from +2 to 0, then −2. (+2/0) lies 4.80 eV above the valence-band top and 6.05 eV below the conduction-band bottom. It takes more than one electron at once (negative U), and there the charge +1 lies 0.34 eV higher. (0/−2) lies 8.04 eV above the valence-band top and 2.81 eV below the conduction-band bottom. It takes more than one electron at once (negative U), and there the charge −1 lies 0.95 eV higher.", "Counting from the valence-band top, the study from r²SCAN+rVV10's energies, in HSE06's gap of 7.9 eV, has (+2/0) at 2.65 eV; (0/−2) at 5.76 eV. That puts (+2/0) 5.27 eV and (0/−2) 2.16 eV below HSE06's conduction-band bottom.", "At a charge of +2, one Li atom nearby moves 1.6 Å away from the site, and then has 4 O at 1.95 to 2.12 Å, while 2 other Li atoms move 1.3 to 1.5 Å. At a charge of 0, its nearest P (at first 1.53 Å away) moves about 0.2 Å inwards. At a charge of −2, one H atom nearby moves 1.4 Å, and then has 1 O at 1.02 Å, while 3 other H atoms move 0.8 to 1.2 Å.", "At a charge of −2, DD-RSH-CAM leaves a force of 2.0 eV/Å, net of any in the perfect cell, on an atom, so that state might gain up to some tenths of an eV by relaxing.", "It didn't settle on every site, so a lower one may have been missed."]}, "run_times": {"this_property": ["Our DFT code, r²SCAN DFPT permittivity and Born charges with their ground state (80 atoms, 16 k-points, further k-points of its own for the field's response): 35 s on 16 vCPUs (AMD EPYC).", "Our DFT code, RPA@r²SCAN dielectric matrix at one q-point with its ground state (80 atoms, 2 k-points, 3,101 empty bands, 100 eV screening cutoff): 5.7 min on 16 vCPUs (AMD EPYC).", "Our DFT code, DD-RSH-CAM single point (80 atoms, 8 k-points): 2.9 min on 32 vCPUs (AMD EPYC).", "Our DFT code, DD-RSH-CAM's screened stand-in single point with band energies (80 atoms, 8 k-points, bands at 2 k-points): 3.1 min on 32 vCPUs (AMD EPYC).", "Our DFT code, r²SCAN single point, 2 runs (80 atoms): 9 s (16 k-points) and 26 s (60 k-points) on 16 vCPUs (AMD EPYC).", "Our DFT code, r²SCAN single point with band energies, 3 runs (80 atoms): from 11 s (16 k-points, bands at 5 k-points) to 33 s (16 k-points, bands at 44 k-points) on 16 vCPUs (AMD EPYC), summing to 57 s.", "Our DFT code, HSE06 single point with band energies (80 atoms, 8 k-points, bands at 2 k-points): 3.5 min on 32 vCPUs (AMD EPYC).", "Our DFT code, r²SCAN DFPT Γ-point phonons, permittivity and Born charges with their ground state (80 atoms, 16 k-points, further k-points of its own for the field's response): 4.7 min on 16 vCPUs (AMD EPYC).", "pydefect, finite-size charge corrections, 17 runs: 2 to 4 s each on 4 vCPUs, summing to 50 s.", "Its runs, timed or not, include those on the perfect crystal, and the semilocal search for the defect's structures."]}}